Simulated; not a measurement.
{"property": "adsorption energy beyond DFT", "adsorbate": "EtOH", "adsorbate_name": "ethanol", "adsorbate_formula": "C2H6O", "surface": "bare W(110)", "series": ["Adsorption of water and the alcohols, ROH, on bare W(110), changing the group R", "Adsorption of ethyl compounds, EtX, on bare W(110), changing the head group X", "Adsorption of EtOH on the close-packed faces of bare metals, changing the metal", "Adsorption of EtOH on the metals, nitrides and oxides that meet in selective deposition, changing the surface"], "definition": "The energy of the slab with one adsorbate, less those of the relaxed clean slab and the free adsorbate, so that a negative one means binding. It has no zero-point, thermal or spin–orbit term.", "slab": "The slab was cut from the bulk crystal, with 4 atomic layers. The lowest 2 are held at the bulk's places. Its cell has 64 W, and one adsorbate on one side, which is 0.88 per nm².", "structures": "A value beyond DFT is from single points on r²SCAN+rVV10's lattice and structures, and not at its own minimum. The structure with the adsorbate is the lowest found in which it stays whole, from poses that learned potentials proposed. Its O is bonded to 1 W of the surface.", "methods": {"RPA": "Exact exchange and the RPA's correlation on PBEsol's orbitals, with PAW, cutoffs of 570 eV for the orbitals and 200 eV for the response, and the DFT code's own corrections for that cutoff and for the mesh. It takes the whole slab, without spin, in a cell 24 Å high, with a shifted 2×2 mesh, and the free adsorbate in a box. The slab has Fermi–Dirac smearing of 0.1 eV.", "the functionals": "Plane-wave PAW DFT, with a dipole correction and Gaussian smearing of 0.2 eV, extrapolated to none. r²SCAN+rVV10 relaxed the slabs at a cutoff of 570 eV with a Γ-centred 3×3 mesh. rev-vdW-DF2 and vdW-DF2 each relaxed the lowest structure and its references again, with no search of its own (so a looser form may be lower in it) and with the slab scaled to its own lattice, at 510 eV (570 for vdW-DF2). The free adsorbate is in a box, at Γ with 0.01 eV of smearing, relaxed from a conformer that the learned potential OrbMol chose. The DFT code's cutoffs are the middle of a smooth edge, and its single points have its search for lower electronic states. The slab's runs have no spin."}, "known_errors": {"beyond DFT": "This sort of face and adsorbate is unchecked against measurements. Against 16 measured energies of NH₃ and small organic molecules on Cu, Ag, Au and Pt, RPA erred by 0.12 eV (18%) on average, and missed our marks for changes between like cases; r²SCAN+rVV10 erred by 0.22 eV (31%) in the same cases. In tests of convergence alone, a finer mesh or a higher response cutoff moved the RPA by 0.01 eV (1%) on average.", "the functionals": "Against 16 measured energies of NH₃ and small organic molecules on Cu, Ag, Au and Pt, r²SCAN+rVV10 failed our check. It missed them by 0.22 eV on average (31% of their mean), always binding too strongly, and changes between like cases by 0.22 eV (42%). The other methods' errors in the energies were 11% in rev-vdW-DF2, 34% in vdW-DF2 and 55% in RPBE (4 cases). Against the RPA on its own structures, on Cu, Ru, Mo and TiN, r²SCAN+rVV10 bound molecules more strongly by 0.42 eV on average (44%, in 38 cases), and atoms and radicals by 0.45 eV (12%, in 17). rev-vdW-DF2 did so by 21% and 13%. In 70 random cases, two searches that were at least as thorough as this one differed by over 0.05 eV in five (by up to 1.2 eV, or about 50%), and in a sixth only one of them found a minimum with the molecule whole. So a lower structure is missed in a few per cent or more. In 25 cases, 1.3 to 2 times the area moved the energy by 0.02 eV on average (1%), and 0.19 at most. On ten metallic faces two more held layers moved CO's and O's energies by 0.06 eV on average (2%), and by 0.13 at most."}, "adsorption_energy_eV": {"RPA": -0.85, "r²SCAN+rVV10": -1.14, "rev-vdW-DF2": -0.97, "vdW-DF2": -0.74}, "agreement": "All the methods agree on the sign.", "structure": {"about": "In Å, from the slab's nearest atom, with z along the outward normal.", "cell_ang": [[10.951, 0.0, 0.0], [-3.65, 10.325, 0.0], [0.0, 0.0, 28.0]], "adsorbate": ["C 0.71 -1.78 3.60", "C -0.39 -0.82 3.24", "O 0.03 0.11 2.20", "H 1.61 -1.26 3.94", "H 0.98 -2.41 2.74", "H 0.37 -2.44 4.40", "H -1.26 -1.32 2.82", "H -0.71 -0.21 4.09", "H 0.76 0.66 2.49"], "nearest_atoms_of_the_slab": ["W 0.00 0.00 0.00", "W 0.91 -2.59 -0.14", "W -1.83 -2.59 -0.13", "W 2.76 0.02 -0.14", "W 1.84 2.60 -0.12", "W -0.90 2.60 -0.13", "W -2.75 -0.01 -0.14", "W 3.65 -2.57 -0.12", "W 1.83 -5.16 -0.12", "W -0.91 -5.16 -0.12"]}, "run_times": ["the RPA on PBEsol's orbitals, in the DFT code, 2 runs (64 to 73 atoms): 236 to 241 s each on one H200.", "the RPA on PBEsol's orbitals, for the free adsorbate, in the DFT code (9 atoms): 27 s on one H100."]}